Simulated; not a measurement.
{"title": "On bare NiO(100), one Ni atom takes 2 Cl and then 2 PMe₃", "sort": "ligand addition", "process": "A model of a step in thermal atomic layer etching. Materials and reagents are varied systematically, so this pair needn't be a known or workable etch.", "surface": "bare NiO(100). The reacting atom is one of the top Ni atoms, chosen for its low coordination. It starts with 5 O as neighbours.", "notation": "Each energy is that of its equation's right side less the left, so it's negative where energy is released. What isn't in square brackets is a gas. PMe₃ is trimethylphosphine.", "series": [{"series": "On oxides, a metal atom takes 2 Cl and then 2 PMe₃", "what_changes": "the surface", "here": "bare NiO(100)"}, {"series": "On the (100) face of a rock-salt oxide, a metal atom takes 2 Cl and then 2 PMe₃", "what_changes": "the compound", "here": "NiO"}, {"series": "On bare NiO(100), one Ni atom takes 2 Cl and then 2 of a neutral base", "what_changes": "the ligand", "here": "PMe₃"}, {"series": "On bare NiO(100), one Ni atom takes 2 Cl and then one PMe₃ after another", "what_changes": "their number", "here": 2}], "method": {"slab": "The slab was cut from the crystal, at r²SCAN+rVV10's lattice, as a stoichiometric and nonpolar one whose ending the learned potential PET-MAD chose. Both its sides were relaxed in r²SCAN+rVV10 before its lowest atoms were held. Its ions start in high spin, in an antiferromagnetic order. The searches for lower electronic states keep that order, and no Hubbard U is used. For this record DFT relaxed all but the 64 held atoms of the slab's 160 (Ni₈₀O₈₀), in a periodic cell of 11.75 by 12.08 Å at 76° (1.38 nm²) that is 27.5 Å high.", "dft": "Plane-wave PAW DFT in our DFT code, with a cutoff of 570 eV (around which the plane waves fade out), the Γ point alone, Gaussian smearing of 0.02 eV and a dipole correction. Each gas is one molecule in a box, at the same cutoff. Structures were converged on r²SCAN+rVV10's own forces, to 0.03 eV/Å unless a doubt says otherwise, by our optimiser, in which a learned potential only chooses the next point. Each energy is then a single point with a search for lower electronic states, magnetic ones included. The values in HSE06-D3(BJ), rev-vdW-DF2, RPBE and ωB97M-V are such single points on r²SCAN+rVV10's structures, and not those methods' own minima or saddles. RPBE has no dispersion term, so can put a state that dispersion binds, as it does a large adsorbed molecule, far too high.", "search": "Each changed surface was searched with the potential PET-MAD-S 1.6, learned from r²SCAN without spin, with D3(BJ) added, in 480 to 960 relaxations from random starts, short hot dynamics, ligands placed anew, hops of anions and hops of protons. That potential was shown Mg in place of Ni, and Zn for the reacting atom, and in a second search Ni itself there, for low spin. The lowest forms were then annealed and ranked again by a second learned potential, for further starts. Only forms in which every ligand is whole and bonded to the reacting atom, and no other metal atom has moved by over 1.6 Å, were counted. Those counts include a deeper search, from new starts and with more moves of anions, for the surface with 2 Cl and 1 PMe₃ on its Ni atom and 2 H on its O atoms, the surface with 2 Cl and 2 PMe₃ on its Ni atom and 2 H on its O atoms and the surface without its Ni atom and with 2 H in its place. Some of its starts had the Cl and OH where other ligands' searches had put them. The vacancy was also searched without the limit on moves, which gained 0.1 eV at most. Molecules' shapes and spins were searched with the learned potential OrbMol-v2. DFT relaxed the lowest one or few of each, and its own lowest is given. A lower form may exist.", "crystal": "The bulk crystal is NiO in the space group Fm-3m, relaxed in r²SCAN+rVV10, with a 8×8×8 mesh of k-points. It starts as an antiferromagnet, and its largest moment in μB ends at 1.7 in HSE06-D3(BJ), 1.4 in RPBE, 1.3 in rev-vdW-DF2, 1.6 in r²SCAN+rVV10 and 1.7 in ωB97M-V."}, "known_errors": ["This sort of step hasn't been checked against measurements on surfaces.", "A search with twice the effort and another seed led DFT to a form of one of the changed surfaces over 0.1 eV lower in 11 of 46 repeated cases (by up to 1.33 eV). Those repeats were made without any deeper search. On halides, slabs with 1.5 to 2.1 times the atoms changed 12 cases' energies by 0.076 eV on average (2.1% of their mean size), and by at most 0.22. VASP, on the same structures and where it found the same total moments, changed 26 cases' energies by 0.035 eV on average (1.3% of their mean size), and by at most 0.18. A finer k-mesh changed 24 cases' energies by 0.007 eV on average (0.2% of their mean size), and by at most 0.08.", "With two or more ligands on the atom, one search alone can miss a far lower form. ", "Molecules and crystals passed our check of the changes between like cases, against measured or tabulated enthalpies, which include the vibrations that these energies lack. r²SCAN+rVV10's mean errors, with their shares of the enthalpies' mean size, were 0.17 eV (5%) for 19 sublimations of halides, 0.10 eV (9%) for 13 gaseous dimers and adducts, 0.31 eV (33%) for 9 gas reactions that each exchange two to four F for Cl (half of it from InF₃ alone) and 0.33 eV (35%) for 4 reactions that form gaseous acetylacetonates. In the first two groups its values mostly lie above the enthalpies. On r²SCAN+rVV10's structures the four shares were 4, 8, 50 and 52% in HSE06-D3(BJ); 11, 10, 39 and 46% in rev-vdW-DF2; 43, 42, 41 and 53% in RPBE; 4, 5, 35 and 24% in ωB97M-V.", "Energies are electronic ones, extrapolated to no smearing, with no zero-point, thermal or entropy terms and no spin–orbit coupling. They hold for this slab and coverage, and the slab's size wasn't varied for this case.", "These are differences between minima. No barrier was calculated, nor any decomposition of the ligands, and each gas is the one written molecule, though some would condense or form larger ones."], "values": [{"quantity": "energy to take up the last ligand", "definition": "[the surface with 2 Cl and 1 PMe₃ on its Ni atom and 2 H on its O atoms] + PMe₃ → [the surface with 2 Cl and 2 PMe₃ on its Ni atom and 2 H on its O atoms]", "eV": {"r²SCAN+rVV10": -0.83, "HSE06-D3(BJ)": -0.71, "rev-vdW-DF2": -0.85, "RPBE": 0.02}, "agreement": "The 3 methods with dispersion agree on the sign, and span 0.14 eV, or 17% of r²SCAN+rVV10's value."}, {"quantity": "energy for the atom to leave with its ligands", "definition": "[the surface with 2 Cl and 2 PMe₃ on its Ni atom and 2 H on its O atoms] → [the surface without its Ni atom and with 2 H in its place] + NiCl₂(PMe₃)₂", "eV": {"r²SCAN+rVV10": 2.34, "HSE06-D3(BJ)": 2.54, "rev-vdW-DF2": 1.54, "RPBE": -0.56}, "agreement": "The 3 methods with dispersion agree on the sign, and span 1.00 eV, or 43% of r²SCAN+rVV10's value. RPBE, without dispersion, has the opposite sign to r²SCAN+rVV10."}, {"quantity": "energy of the whole removal from this site", "definition": "[the starting surface] + 2 HCl + 2 PMe₃ → [the surface without its Ni atom and with 2 H in its place] + NiCl₂(PMe₃)₂", "eV": {"r²SCAN+rVV10": -2.69, "HSE06-D3(BJ)": -2.3, "rev-vdW-DF2": -3.29, "RPBE": -2.5, "ωB97M-V": -2.07}, "agreement": "The 4 methods with dispersion agree on the sign, and span 1.22 eV, or 45% of r²SCAN+rVV10's value. RPBE, without dispersion, has the same sign as r²SCAN+rVV10."}, {"quantity": "energy of the whole removal from the bulk crystal", "definition": "[one Ni atom's share of the bulk crystal] + 2 HCl + 2 PMe₃ → NiCl₂(PMe₃)₂ + H₂O", "eV": {"r²SCAN+rVV10": -2.27, "HSE06-D3(BJ)": -2.09, "rev-vdW-DF2": -2.96, "RPBE": -2.8, "ωB97M-V": -1.82}, "agreement": "The 4 methods with dispersion agree on the sign, and span 1.14 eV, or 50% of r²SCAN+rVV10's value. RPBE, without dispersion, has the same sign as r²SCAN+rVV10."}], "notes": ["With 2 Cl and 2 PMe₃, a form with a ligand on a neighbouring atom may lie lower.", "With 2 Cl and 2 PMe₃, the Ni atom has moved 3.2 Å from its site, and is already partly removed.", "For NiCl₂(PMe₃)₂, a form whose total moment is 2 μB larger lies only 0.18 eV higher in r²SCAN+rVV10. The other methods didn't calculate it.", "HSE06-D3(BJ)'s values are less sure, since the program warned of the starting surface, the surface with 2 Cl and 1 PMe₃ on its Ni atom and 2 H on its O atoms, the surface with 2 Cl and 2 PMe₃ on its Ni atom and 2 H on its O atoms and the surface without its Ni atom and with 2 H in its place (dispersion reference change).", "D3's coefficients for Ni switch near these structures, by a step of about 0.08 eV for each such atom, so HSE06-D3(BJ)'s values, and any that build on them, are less sure."], "states": {"about": "All of these are r²SCAN+rVV10's, unless a key names another method. An atom's number is its place in the cell, and a bonded neighbour is any atom within about 1.3 times the sum of the covalent radii. Atoms' moments are Hirshfeld's. A slab's gap and edges are those of the whole thin slab at its k-points, surface states and underside included, so they aren't the material's own. Where a molecule has no bound empty level, its LUMO is a state of its box. The dipole is the whole cell's, and is positive where its positive end is on top. Numbers differ from state to state. Positions are those of the reacting atom, its ligands and their bonded neighbours, or of the atoms around a vacancy, with the vacuum along +z.", "each": [{"state": "the starting surface", "formula": "Ni₈₀O₈₀", "bonded_neighbours_Å": {"Ni76": "O123 2.05, O131 2.07, O142 2.07, O139 2.08, O138 2.08"}, "bonds_that_tie_it_to_the_surface_Å": {"Ni76": [2.05, 2.07, 2.07, 2.08, 2.08]}, "bader_charges_e": {"Ni76": 1.24}, "moments_muB": {"cell": 0.0, "Ni76": -1.6, "sizes on the other Ni": "1.55 to 1.60"}, "gap_eV": {"r²SCAN+rVV10": 1.92, "HSE06-D3(BJ)": 3.71}, "band_edges_from_the_vacuum_eV": {"r²SCAN+rVV10": {"highest_filled": -4.81, "lowest_empty": -2.89}, "HSE06-D3(BJ)": {"highest_filled": -5.58, "lowest_empty": -1.87}}, "dipole_e_Å": 0.0, "positions_Å": "Ni76 4.41 7.27 14.25; O123 4.41 7.30 12.20; O131 2.94 5.81 14.26; O138 2.94 8.74 14.26; O139 5.88 8.74 14.26; O142 5.88 5.81 14.26"}, {"state": "the surface with 2 Cl and 1 PMe₃ on its Ni atom and 2 H on its O atoms", "formula": "Ni₈₀PC₃H₁₁O₈₀Cl₂", "other_starts_relaxed_by_dft_lie_higher_by_eV": [0.13, 0.13, 0.19, 0.19, 0.42, 0.42, 0.58], "bonded_neighbours_Å": {"Ni76": "O131 2.04, O138 2.06, P163 2.30, Cl176 2.45, Cl161 2.47", "H162": "O139 0.98", "H177": "O142 0.98"}, "bonds_that_tie_it_to_the_surface_Å": {"Ni76": [2.04, 2.06]}, "ligands'_bonds_to_metal_atoms_Å": ["Cl: Cl161–Ni71 2.51, Cl161–Ni76 2.47", "PMe₃: P163–Ni76 2.30", "Cl: Cl176–Ni54 2.50, Cl176–Ni76 2.45"], "rise_from_its_starting_place_Å": 1.35, "bader_charges_e": {"Ni76": 0.99, "Cl161": -0.67, "P163": 1.79, "Cl176": -0.66, "sum over the ligands": -1.06}, "moments_muB": {"cell": 0.0, "Ni76": -1.51, "sizes on the other Ni": "1.54 to 1.61"}, "gap_eV": {"r²SCAN+rVV10": 1.39, "HSE06-D3(BJ)": 3.25}, "dipole_e_Å": 0.15}, {"state": "the surface with 2 Cl and 2 PMe₃ on its Ni atom and 2 H on its O atoms", "formula": "Ni₈₀P₂C₆H₂₀O₈₀Cl₂", "other_starts_relaxed_by_dft_lie_higher_by_eV": [0.0, 0.01, 0.03, 0.36, 0.38, 0.44], "bonded_neighbours_Å": {"Ni76": "O138 1.97, P164 2.30, P178 2.33, Cl161 2.43, Cl162 2.44", "H163": "O139 0.97", "H177": "O131 0.97"}, "bonds_that_tie_it_to_the_surface_Å": {"Ni76": [1.97]}, "ligands'_bonds_to_metal_atoms_Å": ["Cl: Cl161–Ni71 2.34, Cl161–Ni76 2.43", "Cl: Cl162–Ni66 2.34, Cl162–Ni76 2.44", "PMe₃: P164–Ni76 2.30", "PMe₃: P178–Ni76 2.33"], "rise_from_its_starting_place_Å": 2.24, "bader_charges_e": {"Ni76": 0.85, "Cl161": -0.66, "Cl162": -0.66, "P164": 1.77, "P178": 1.76, "sum over the ligands": -0.88}, "moments_muB": {"cell": 0.0, "Ni76": -1.43, "sizes on the other Ni": "1.53 to 1.61"}, "gap_eV": {"r²SCAN+rVV10": 0.97, "HSE06-D3(BJ)": 2.71}, "band_edges_from_the_vacuum_eV": {"r²SCAN+rVV10": {"highest_filled": -3.77, "lowest_empty": -2.8}, "HSE06-D3(BJ)": {"highest_filled": -4.58, "lowest_empty": -1.87}}, "dipole_e_Å": 0.78, "positions_Å": "Ni66 1.33 7.30 14.34; Ni71 4.39 10.37 14.35; Ni76 2.84 8.88 16.49; O131 2.96 5.71 14.26; O138 2.83 8.86 14.52; O139 5.97 8.71 14.28; Cl161 4.57 10.59 16.67; Cl162 1.23 7.06 16.67; H163 5.25 8.26 14.75; P164 1.52 10.26 17.77; C165 -0.24 9.80 17.91; C166 2.05 10.43 19.50; C167 1.41 12.00 17.24; H168 -0.65 9.68 16.91; H169 -0.33 8.84 18.42; H170 -0.80 10.57 18.45; H171 1.47 11.20 20.01; H172 3.10 10.70 19.53; H173 1.91 9.48 20.02; H174 0.97 12.61 18.03; H175 2.40 12.37 16.99; H176 0.77 12.05 16.35; H177 3.40 6.40 14.77; P178 4.12 7.53 17.89; C179 4.47 5.88 17.19; C180 3.41 7.11 19.51; C181 5.80 8.08 18.33; H182 3.52 5.38 16.96; H183 5.03 5.28 17.92; H184 5.07 5.97 16.28; H185 3.97 6.29 19.97; H186 2.37 6.80 19.38; H187 3.45 7.97 20.17; H188 5.76 9.03 18.87; H189 6.30 7.32 18.94; H190 6.38 8.25 17.42"}, {"state": "PMe₃", "formula": "PC₃H₉", "bader_charges_e": {"P1": 1.6}}, {"state": "the surface without its Ni atom and with 2 H in its place", "formula": "Ni₇₉H₂O₈₀", "other_starts_relaxed_by_dft_lie_higher_by_eV": [0.19], "bonded_neighbours_Å": {"H160": "O138 0.97", "H161": "O130 0.97", "O130": "H161 0.97, Ni52 2.09, Ni53 2.14, Ni66 2.16, Ni54 2.16", "O138": "H160 0.97, Ni73 2.09, Ni72 2.13, Ni71 2.15, Ni77 2.18", "O122": "Ni45 1.98, Ni52 2.02, Ni73 2.02, Ni70 2.05, Ni76 2.05", "O141": "Ni59 1.97, Ni77 2.04, Ni70 2.04, Ni54 2.04", "O137": "Ni78 1.96, Ni71 2.04, Ni76 2.04, Ni66 2.04"}, "moments_muB": {"cell": 2.0, "sizes on the other Ni": "1.54 to 1.61"}, "gap_eV": {"r²SCAN+rVV10": 1.74, "HSE06-D3(BJ)": 3.6}, "dipole_e_Å": 0.1, "positions_Å": "O122 4.41 7.29 12.10; O130 2.94 5.82 14.30; O137 2.82 8.86 14.29; O138 5.87 8.75 14.29; O141 5.99 5.70 14.28; H160 5.27 8.11 14.70; H161 3.56 6.43 14.72"}, {"state": "NiCl₂(PMe₃)₂", "formula": "NiP₂C₆H₁₈Cl₂", "other_starts_relaxed_by_dft_lie_higher_by_eV": [0.18], "bonded_neighbours_Å": {"Ni1": "Cl3 2.15, Cl2 2.15, P4 2.19, P17 2.19"}, "bader_charges_e": {"Ni1": 0.54, "Cl2": -0.6, "Cl3": -0.6, "P4": 1.88, "P17": 1.88}, "homo_lumo_gap_eV": {"r²SCAN+rVV10": 2.25, "HSE06-D3(BJ)": 4.33}, "positions_Å": "Ni1 10.00 9.50 10.00; Cl2 10.28 7.73 11.19; Cl3 9.71 11.27 8.81; P4 8.53 10.15 11.50; C5 7.15 8.99 11.71; C6 9.24 10.31 13.17; C7 7.69 11.74 11.26; H8 7.55 8.01 11.95; H9 6.48 9.33 12.51; H10 6.59 8.92 10.78; H11 10.00 11.08 13.16; H12 9.69 9.36 13.45; H13 8.46 10.58 13.89; H14 7.00 11.93 12.08; H15 8.43 12.54 11.21; H16 7.15 11.73 10.31; P17 11.46 8.85 8.51; C18 10.77 8.70 6.83; C19 12.30 7.26 8.75; C20 12.85 10.01 8.30; H21 10.00 7.92 6.83; H22 11.55 8.43 6.12; H23 10.31 9.65 6.55; H24 11.57 6.46 8.79; H25 13.00 7.08 7.93; H26 12.84 7.27 9.70; H27 12.44 11.00 8.06; H28 13.40 10.08 9.24; H29 13.52 9.68 7.51"}, {"state": "HCl", "formula": "HCl", "bonded_neighbours_Å": {"H1": "Cl2 1.28"}, "bader_charges_e": {"H1": 0.29, "Cl2": -0.29}}, {"state": "H₂O", "formula": "H₂O", "bonded_neighbours_Å": {"H1": "O2 0.96"}, "bader_charges_e": {"H1": 0.57, "O2": -1.14}}]}, "run_times": ["r²SCAN+rVV10 relaxation in our DFT code, with the learned potential PET-MAD choosing the steps, 20 runs (160 to 190 atoms): 328 to 3,384 s each on 16 vCPUs (AMD EPYC, Intel Xeon).", "r²SCAN+rVV10 single point in our DFT code, with a search for lower electronic states, 20 runs (160 to 190 atoms): 174 to 1,856 s each on 16 vCPUs (AMD EPYC, AMD EPYC 9755, Intel Xeon, Intel Xeon 6975P-C).", "search for low forms with the learned potential PET-MAD and D3(BJ), 26 runs (161 to 190 atoms): 1,103 to 4,625 s each on 16 vCPUs (AMD EPYC, Intel Xeon).", "search for low forms with the learned potential PET-MAD and D3(BJ) (160 atoms): 2,071 s on 32 vCPUs (AMD EPYC).", "rev-vdW-DF2 single point in our DFT code, with a search for lower electronic states, 5 runs (160 to 190 atoms): 80 to 189 s each on 16 vCPUs (AMD EPYC, Intel Xeon).", "RPBE single point in our DFT code, with a search for lower electronic states, 5 runs (160 to 190 atoms): 66 to 204 s each on 16 vCPUs (AMD EPYC, AMD EPYC 9755).", "HSE06-D3(BJ) single point in our DFT code, with a search for lower electronic states, 2 runs (160 to 161 atoms): 31 to 34 s each on one H200.", "ωB97M-V single point in our DFT code, with a search for lower electronic states, 2 runs (160 to 161 atoms): 80 to 82 s each on one H200.", "anneals by molecular dynamics, and relaxations with a learned potential, and not DFT, 4 runs (161 to 190 atoms): 121 to 152 s each on one shared H100.", "HSE06-D3(BJ) single point in our DFT code, with a search for lower electronic states, 3 runs (161 to 190 atoms): 36 to 49 s each on one H100.", "ωB97M-V single point in our DFT code, with a search for lower electronic states, 2 runs (161 to 177 atoms): 92 to 100 s each on one H100.", "search for a molecule's low forms with the learned potential OrbMol-v2, 4 runs (2 to 29 atoms): 8 to 193 s each on 8 vCPUs (AMD EPYC).", "r²SCAN+rVV10 relaxation of a molecule in our DFT code, with the learned potential OrbMol-v2 choosing the steps, 5 runs (2 to 29 atoms): 13 to 322 s each on 16 vCPUs (AMD EPYC).", "r²SCAN+rVV10 single point of a molecule in our DFT code, with a search for lower electronic states, 3 runs (2 to 13 atoms): 32 to 38 s each on 8 vCPUs (AMD EPYC).", "rev-vdW-DF2 single point of a molecule in our DFT code, with a search for lower electronic states, 3 runs (2 to 13 atoms): 18 to 22 s each on 8 vCPUs (AMD EPYC).", "RPBE single point of a molecule in our DFT code, with a search for lower electronic states, 3 runs (2 to 13 atoms): 9 to 13 s each on 8 vCPUs (AMD EPYC).", "HSE06-D3(BJ) single point of a molecule in our DFT code, with a search for lower electronic states, 3 runs (2 to 13 atoms): 17 to 32 s each on 8 vCPUs (AMD EPYC).", "ωB97M-V single point of a molecule in our DFT code, with a search for lower electronic states, 3 runs (2 to 13 atoms): 60 to 83 s each on 8 vCPUs (AMD EPYC).", "r²SCAN+rVV10 single point of a molecule in our DFT code, with a search for lower electronic states, 2 runs (29 atoms): 144 to 174 s each on 16 vCPUs (AMD EPYC).", "rev-vdW-DF2 single point of a molecule in our DFT code, with a search for lower electronic states (29 atoms): 52 s on 16 vCPUs (AMD EPYC).", "RPBE single point of a molecule in our DFT code, with a search for lower electronic states (29 atoms): 51 s on 16 vCPUs (AMD EPYC).", "HSE06-D3(BJ) single point of a molecule in our DFT code, with a search for lower electronic states (29 atoms): 18 s on one H200.", "ωB97M-V single point of a molecule in our DFT code, with a search for lower electronic states (29 atoms): 51 s on one H200.", "r²SCAN+rVV10 single point of the bulk crystal in our DFT code, with a search for lower electronic states (4 atoms): 8 s on 16 vCPUs (AMD EPYC).", "rev-vdW-DF2 single point of the bulk crystal in our DFT code, with a search for lower electronic states (4 atoms): 5 s on 16 vCPUs (AMD EPYC).", "RPBE single point of the bulk crystal in our DFT code, with a search for lower electronic states (4 atoms): 6 s on 16 vCPUs (AMD EPYC).", "HSE06-D3(BJ) single point of the bulk crystal in our DFT code, with a search for lower electronic states (4 atoms): 15 s on one H100.", "ωB97M-V single point of the bulk crystal in our DFT code, with a search for lower electronic states (4 atoms): 19 s on one H100."]}